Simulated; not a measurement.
{"formula": "NpF5", "space_group": "I4/m", "property": "orbital make-up of the electronic states", "method": {"name": "r²SCAN+rVV10, with Löwdin's projections of the states", "program": "our DFT code", "known_error": "In our tests on 61 crystals, our DFT code and VASP agreed within 0.05 eV on a centre and 1 point on a share nine times in ten, but another choice of orbitals often changes a share by 10 to 60% of itself, and typically moves a centre by 0.1 eV, or by 0.3 for an early metal's d and 0.7 for a metal's p."}, "notes": ["Our DFT code projects the states on free atoms' orbitals, made orthogonal by Löwdin's method, and our own script averages over energy, so counts and shares are approximate.", "A shell's centre is the mean energy of the middle 80% of its filled states, over all its element's atoms, and its marks are the means around their 10% and 90% points. Its count includes its share of the bonds, so a formally empty shell has one too.", "What a shell has below the lowest energy that is counted, as in the 2s bands of N, O and F, is left out, so its count can be short.", "Energies are from the valence-band top, and states are counted down to −12 eV. A shell may have gaps between its marks, so its centre is a mean and needn't be a level. Weight in a distant band can pull a mark far out, and the centre too.", "In reality the 5f states of Np are much changed by spin–orbit coupling and by correlation, which are left out, so their figures are only a rough guide.", "The shares of the highest filled and the lowest empty state are means over any states that are degenerate with them. Those within 0.3 eV can differ, since a flatter band nearby can outweigh that state.", "The rest of the states lies in shells that aren't named, such as most elements' outer s, or in no orbital, as between the atoms. Most metals' empty p shells aren't projected on, so their neighbours' counts and shares take in part of that weight.", "The d shell of Np is wide enough to take in part of the neighbours' states, so its weight in the filled states can be too high.", "The remaining notes are on the crystal's structure and ground state.", "A partly filled 5f shell has several states in r²SCAN, and a calculation can end in one that is up to 0.1 eV per atom above the lowest, with another gap and another ranking of the magnetic orders.", "The ground state's moments on neptunium are the spins alone, without the orbital moments that spin–orbit coupling brings. The real moments on neptunium, and their order, may be quite different, or they may vanish.", "r²SCAN puts the filled 5f levels of neptunium too high and the empty ones too low, so the real gap may be much wider than r²SCAN's, as it was by 1.5 to 2 eV in our tests of three dioxides.", "r²SCAN+rVV10 can choose the wrong magnetic order, or give one to a crystal that really has none."], "caution": "The crystal's structure or ground state is in some doubt; see the notes after the results.", "structure": {"cell": {"a": 6.332, "c": 4.464}, "sites": [["Np", "2a", 0, 0, 0], ["F", "2b", 0, 0, 0.5], ["F", "8h", 0.1107, 0.2969, 0]], "relaxed_in": "r²SCAN+rVV10", "starting_structure": "a calculated one from the Alexandria database"}, "values": {"filled_shells": {"Np 6d": {"electrons_per_atom": 1.2, "centre_eV": -4.84, "lower_mark_eV": -5.6, "upper_mark_eV": -3.8}, "Np 5f": {"electrons_per_atom": 3.5, "centre_eV": -1.85, "lower_mark_eV": -4.4, "upper_mark_eV": 0.0}, "F 2p": {"electrons_per_atom": 5.3, "centre_eV": -3.92, "lower_mark_eV": -5.2, "upper_mark_eV": -2.8}}, "shares_within_0.3_eV_of_the_valence_band_top_percent": {"Np 5f": 86, "F 2p": 13, "the rest": 1}, "shares_within_0.3_eV_of_the_conduction_band_bottom_percent": {"Np 5f": 90, "F 2p": 9, "the rest": 1}, "shares_of_the_highest_filled_state_percent": {"Np 5f": 86, "F 2p": 14, "the rest": 1}, "shares_of_the_lowest_empty_state_percent": {"Np 5f": 88, "F 2p": 11, "the rest": 1}}, "ground_state": {"method": "r²SCAN+rVV10", "program": "our DFT code", "energy_above_hull_meV_per_atom": 22, "magnetic_order": "antiferromagnetic"}, "notes_on_the_results": {"notes": ["The remaining notes are on the crystal's structure and ground state.", "Learned potentials relaxed some other structures of this formula and put them higher, and DFT didn't calculate them, so one may still be lower.", "In its magnetic order, a distortion strains the crystal by up to 1.3% and shifts atoms by up to 0.02 Å, which is averaged out in the structure that is given."]}, "run_times": {"this_property": ["Our DFT code, r²SCAN+rVV10 single point with density of states (12 atoms, 240 k-points, 1,440-point k-mesh for the density of states, spin-polarised): 4.4 min on 16 vCPUs (Intel Xeon)."]}}